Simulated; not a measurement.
{"formula": "C10H14Cl2MnN2O2", "space_group": "P-1", "property": "effective masses", "method": {"name": "r²SCAN+rVV10 without spin–orbit coupling or phonons, as the bare bands' conductivity masses, averaged over each edge's carriers at 300 K", "program": "The DFT code and BoltzTraP2 26.3.1"}, "notes": ["A carrier's mass is the harmonic mean over directions.", "The distance to the next band is the least at one k-point, among the states within 0.1 eV of the edge.", "The moments are held in their order, which a real crystal may have lost at 300 K. Another order, even of nearly the same energy, can halve or double a heavy mass.", "Values are capped at 50 mₑ. A heavier mass is only rough, and the interpolation's noise can make it far too light.", "The remaining notes are on the crystal's structure and ground state.", "Without a U, the gap in r²SCAN+rVV10 of a compound with moments on an open d shell can be several times too narrow.", "r²SCAN+rVV10 can choose the wrong magnetic order, or give one to a crystal that really has none."], "caution": "Some of these results are doubtful; see the notes after them.", "structure": {"cell": {"a": 6.147, "b": 6.544, "c": 8.542, "alpha": 108.33, "beta": 103.84, "gamma": 97.42}, "sites": [["N", "2i", 0.0299, 0.1507, 0.2786], ["H", "2i", 0.092, 0.3886, 0.7664], ["H", "2i", 0.2611, 0.4135, 0.05], ["H", "2i", 0.2922, 0.7876, 0.4493], ["H", "2i", 0.3201, 0.931, 0.7619], ["H", "2i", 0.3816, 0.2418, 0.3434], ["H", "2i", 0.4279, 0.2552, 0.0112], ["H", "2i", 0.4386, 0.4014, 0.6611], ["Mn", "1a", 0, 0, 0], ["C", "2i", 0.0754, 0.3213, 0.6298], ["C", "2i", 0.139, 0.7741, 0.4904], ["C", "2i", 0.1546, 0.8558, 0.6644], ["C", "2i", 0.2375, 0.2411, 0.3955], ["C", "2i", 0.2677, 0.3292, 0.5712], ["O", "2i", 0.2893, 0.2692, 0.0479], ["Cl", "2i", 0.2758, 0.7614, 0.0745]], "relaxed_in": "r²SCAN+rVV10", "starting_structure": "a measured one from the Crystallography Open Database"}, "values": {"electron_mass_mₑ": 8.6, "electron_masses_by_direction_mₑ": {"at 8° from [111]": 3.8, "at 19° from [01−1]": 17, "at 20° from a": 39}, "electron_density_of_states_mass_mₑ": 8.9, "effective_density_of_conduction_states_at_300_K_per_cm3": 6.7e+20, "distance_to_the_next_conduction_band_of_its_spin_eV": 0.06, "hole_mass_mₑ": "over 50", "hole_masses_by_direction_mₑ": {"at 18° from the normal to the ab plane": 42, "at 8° from [1−10]": "over 50", "at 19° from [11−1]": "over 50"}, "hole_density_of_states_mass_mₑ": 13, "effective_density_of_valence_states_at_300_K_per_cm3": 1.2e+21, "distance_to_the_next_valence_band_of_its_spin_eV": 0.56}, "ground_state": {"method": "r²SCAN+rVV10", "program": "dft", "energy_above_hull_meV_per_atom": 165, "magnetic_order": "antiferromagnetic"}, "notes_on_the_results": {"notes": ["Holes: 41.9 mₑ at 18° from the normal to the ab plane, 58 at 8° from [1−10] and 160 at 19° from [11−1], with a harmonic mean of 64. Their density-of-states mass, with all bands and valleys, is 13.4 mₑ. At the edge's own wavevector, the next band of its spin lies 0.59 eV lower. Among the states within 0.1 eV of the edge, that vertical distance falls to about 0.56 eV.", "The gap of these bands, 2.21 eV, is well under HSE06's, 3.86, so their edges may be other states than the real ones, or have other shapes.", "The magnetic cell is twice as large as the crystal's primitive cell. That folds the bands, so the next band can be the same one, brought from another wavevector."], "on_the_method": {"known_error": "We have no test on magnets or on crystals of molecules or on bands as narrow as its electrons' and holes', whose masses depend strongly on the functional, and whose real carriers often hop as small polarons."}}, "run_times": {"this_property": ["r²SCAN+rVV10 single point with band energies, 5 runs (62 atoms, 72 k-points, spin-polarised): from 31 s (bands at 1 k-point) to 2.2 min (bands at 320 k-points) on 16 vCPUs (AMD EPYC), summing to 7.1 min.", "BoltzTraP2, band interpolation and Boltzmann transport (62 atoms, 12 bands, 328 irreducible k-points): 4 s on 4 vCPUs (AMD EPYC).", "Together these used 1.9 vCPU-hours."]}}